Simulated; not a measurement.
{"formula": "Ti4SnSb", "space_group": "I4mm", "property": "orbital make-up of the electronic states", "method": {"name": "r²SCAN, with Löwdin's projections of the states", "program": "our DFT code", "known_error": "In our tests on 61 crystals, our DFT code and VASP agreed within 0.05 eV on a centre and 1 point on a share nine times in ten, but another choice of orbitals often changes a share by 10 to 60% of itself, and typically moves a centre by 0.1 eV, or by 0.3 for an early metal's d and 0.7 for a metal's p."}, "notes": ["Our DFT code projects the states on free atoms' orbitals, made orthogonal by Löwdin's method, and our own script averages over energy, so counts and shares are approximate.", "A shell's centre is the mean energy of the middle 80% of its filled states, over all its element's atoms, and its marks are the means around their 10% and 90% points. Its count includes its share of the bonds, so a formally empty shell has one too.", "Energies are from the Fermi level, and states are counted down to −17 eV. A shell may have gaps between its marks, so its centre is a mean and needn't be a level. Weight in a distant band can pull a mark far out, and the centre too.", "Densities of states are of both spins, and are converged to about 5%, except beside narrow peaks and in dips. Those at the Fermi level are averaged over about 0.1 eV, so beside a steep edge they take in its tail.", "The rest of the states lies in shells that aren't named, such as most elements' outer s, or in no orbital, as between the atoms. Most metals' empty p shells aren't projected on, so their neighbours' counts and shares take in part of that weight.", "These states are calculated without spin–orbit coupling, which would split Sb 5p and Sn 5p.", "The remaining notes are on the crystal's structure and ground state.", "r²SCAN can give a metal moments that are too large, or that the real one lacks, and can choose the wrong order."], "caution": "The crystal's structure or ground state is in some doubt; see the notes after the results.", "structure": {"cell": {"a": 3.923, "c": 14.84}, "sites": [["Ti", "2a", 0, 0, 0], ["Ti", "2a", 0, 0, 0.3418], ["Ti", "4b", 0, 0.5, 0.1702], ["Sn", "2a", 0, 0, 0.8122], ["Sb", "2a", 0, 0, 0.5296]], "relaxed_in": "r²SCAN", "starting_structure": "a calculated one, made by putting other elements into a structure from the Materials Project or the Crystallography Open Database and relaxing it with the learned potential PET-OMat"}, "values": {"filled_shells": {"Ti 3d": {"electrons_per_atom": 3.0, "centre_eV": -1.47, "lower_mark_eV": -4.1, "upper_mark_eV": -0.3}, "Sn 5s": {"electrons_per_atom": 1.4, "centre_eV": -8.09, "lower_mark_eV": -9.0, "upper_mark_eV": -5.5}, "Sn 5p": {"electrons_per_atom": 3.3, "centre_eV": -2.81, "lower_mark_eV": -4.8, "upper_mark_eV": -1.3}, "Sb 5s": {"electrons_per_atom": 1.5, "centre_eV": -10.52, "lower_mark_eV": -11.2, "upper_mark_eV": -8.1}, "Sb 5p": {"electrons_per_atom": 3.8, "centre_eV": -3.83, "lower_mark_eV": -5.3, "upper_mark_eV": -2.3}}, "states_at_the_fermi_level_per_eV_per_atom": 0.53, "mean_states_per_eV_per_atom_in_ranges_from_the_fermi_level": {"−1.5 to 0 eV": 0.9, "−0.3 to 0 eV": 0.57, "0 to 0.3 eV": 0.67, "0 to 1.5 eV": 1.17}, "shares_at_the_fermi_level_percent": {"Ti 3d": 91, "Sn 5p": 3, "Sb 5p": 2, "the rest": 4}, "states_at_the_fermi_level_per_eV_per_atom_of_its_element": {"Ti 3d": 0.72, "Sn 5s": 0.003, "Sn 5p": 0.086, "Sb 5s": 0.003, "Sb 5p": 0.066}}, "ground_state": {"method": "r²SCAN", "program": "our DFT code", "energy_above_hull_meV_per_atom": 21, "magnetic_order": "antiferromagnetic"}, "notes_on_the_results": {"notes": ["Within 1.5 eV of the Fermi level the density of states, per eV and atom and averaged over about 0.1 eV, is highest (1.85) at +1.25 eV. Within 1.5 eV of the Fermi level it is lowest (0.48) at −1.15 eV.", "The remaining notes are on the crystal's structure and ground state.", "In its magnetic order, a distortion shifts atoms by up to 0.03 Å, which is averaged out in the structure that is given."]}, "run_times": {"this_property": ["Our DFT code, r²SCAN single point with density of states (24 atoms, 5×5×5 k-mesh, 9×9×9 k-mesh for the density of states, spin-polarised): 21 min on 16 vCPUs (AMD EPYC)."]}}